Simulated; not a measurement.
{"formula": "CsMgCl3", "space_group": "P6_3/mmc", "property": "lattice thermal conductivity", "of": {"temperature_K": 300}, "method": {"name": "the phonons' Boltzmann equation with three-phonon, four-phonon and isotope scattering, and wave-like tunnelling between branches, on forces from r²SCAN+rVV10", "program": "The DFT code, phono3py 4.13 and FourPhonon 1.3, with our own scripts for the force constants", "known_error": "In our test of r²SCAN near 300 K on 7 crystals with such strongly damped phonons, it was typically a factor of 1.4 from the measured value, and mostly too low."}, "notes": ["The crystal is taken as perfectly ordered, and any mixing of its elements on one kind of site, as in a solid solution, would usually lower the conductivity, and greatly if their masses differ widely.", "The conductivity is a mean over directions, for the perfect lattice as it is at 0 K, whether or not that survives to this temperature.", "The force constants were fitted to the forces in 68 randomly displaced supercells, with Born charges found by perturbation theory with r²SCAN.", "The strongest bonds set the cubic forces' share, which says little of a loosely held atom.", "The carriers' medians are weighted by the heat that each mode carries, and that of the free path needn't be the product of the other two. These medians follow whichever modes still carry the heat, so more scattering can raise them.", "The carriers' speed along a direction is only its part that way, and the figures that name no direction are of the mean.", "Branches are counted from the lowest at each wavevector.", "The phonons' mesh has 891 wavevectors, and a listed mode's share of the heat is that of all its equivalent wavevectors together. The modes nearest Γ also stand for the longer waves that the mesh misses, so their shares, and those of the lowest frequencies, depend on the mesh. The four-phonon rates are sampled at random, so the lifetime and share of a mode that is scattered mostly that way can be far off.", "Tunnelling between branches is in the conductivity, and is left out of the shares of the heat and of the medians.", "The grains' walls are taken to scatter every phonon. The values by axis within one grain have the bulk crystal's tunnelling.", "Wavevectors q are in the reciprocal axes of the conventional cell.", "The remaining notes are on the crystal's structure and ground state.", "The gap of a halide in r²SCAN+rVV10 is typically 25 to 35% too narrow, by our tests."], "caution": "Some of these results are doubtful; see the notes after them.", "structure": {"cell": {"a": 7.188, "c": 6.124}, "sites": [["Cs", "2c", "1/3", "2/3", 0.25], ["Mg", "2a", 0, 0, 0], ["Cl", "6h", 0.842, 0.684, 0.25]], "relaxed_in": "r²SCAN+rVV10", "starting_structure": "a calculated one from the Materials Project"}, "values": {"conductivity_W_per_m_K": 1.8, "conductivity_by_axis_W_per_m_K": {"a": 0.66, "b": 0.66, "c": 4.0}, "isotopically_pure_conductivity_W_per_m_K": 1.8, "conductivity_in_100_nm_grains_W_per_m_K": 1.6, "conductivity_by_axis_within_one_100_nm_grain_W_per_m_K": {"a": 0.55, "b": 0.55, "c": 3.8}, "frequency_below_which_heat_is_carried_in_100_nm_grains_cm-1": {"50%": 113, "90%": 262}, "percent_of_heat_by_the_lowest_three_branches_in_100_nm_grains": 22, "lattice_thermal_diffusivity_mm2_per_s": 1.3, "isochoric_heat_capacity_MJ_per_m3_K": 1.42, "heat_carriers": {"median_free_path_nm": 6.3, "median_speed_km_per_s": 2.5, "median_lifetime_ps": 2.0, "percent_of_heat_capacity_that_carries_half_the_heat": 4.7}, "heat_carriers_along_the_best_direction": {"median_speed_km_per_s": 2.6, "median_lifetime_ps": 1.6, "percent_of_heat_capacity_that_carries_half_the_heat": 3.8}, "heat_carriers_along_the_worst_direction": {"median_speed_km_per_s": 1.4, "median_lifetime_ps": 5.8, "percent_of_heat_capacity_that_carries_half_the_heat": 0.47}, "frequency_below_which_heat_is_carried_cm-1": {"50%": 100, "90%": 259}, "percent_of_heat_by_frequency_cm-1": {"0 to 50": 29, "50 to 100": 21, "100 to 150": 21, "150 to 200": 15, "200 to 250": 2, "250 to 300": 8, "over 300": 3}, "percent_of_heat_by_branch": {"1": 6, "2": 10, "3": 9, "4": 3, "5": 2, "6": 5, "7 to 30": 65}, "modes_that_carry_the_most_heat": [{"branch": 3, "at": "q = (1/9, 0, 0)", "equivalent_wavevectors": 6, "frequency_cm-1": 20, "speed_km_per_s": 3.3, "lifetime_ps": 21, "percent_of_heat": 2.7}, {"branch": 2, "at": "q = (1/9, 0, 1/11)", "equivalent_wavevectors": 12, "frequency_cm-1": 19, "speed_km_per_s": 2.2, "lifetime_ps": 22, "percent_of_heat": 2.0}, {"branch": 3, "at": "q = (1/9, 0, 1/11)", "equivalent_wavevectors": 12, "frequency_cm-1": 24, "speed_km_per_s": 3.0, "lifetime_ps": 10, "percent_of_heat": 1.8}, {"branch": 6, "at": "q = (1/3, 2/9, 2/11)", "equivalent_wavevectors": 24, "frequency_cm-1": 65, "speed_km_per_s": 4.9, "lifetime_ps": 2.3, "percent_of_heat": 1.6}, {"branch": 2, "at": "q = (1/9, 0, 0)", "equivalent_wavevectors": 6, "frequency_cm-1": 11, "speed_km_per_s": 1.9, "lifetime_ps": 39, "percent_of_heat": 1.6}, {"branch": 13, "at": "q = (2/9, 1/9, 4/11)", "equivalent_wavevectors": 24, "frequency_cm-1": 115, "speed_km_per_s": 4.5, "lifetime_ps": 2.4, "percent_of_heat": 1.4}, {"branch": 7, "at": "q = (1/3, 1/9, 2/11)", "equivalent_wavevectors": 24, "frequency_cm-1": 66, "speed_km_per_s": 4.7, "lifetime_ps": 2.0, "percent_of_heat": 1.3}, {"branch": 2, "at": "q = (1/9, 1/9, 1/11)", "equivalent_wavevectors": 12, "frequency_cm-1": 23, "speed_km_per_s": 2.5, "lifetime_ps": 12, "percent_of_heat": 1.3}], "heat_capacity_weighted_anharmonic_linewidth_percent_of_frequency": 4.4, "cubic_forces_at_classical_thermal_displacements_percent_of_harmonic": 22, "four_phonon_percent_of_heat_carrying_phonons_scattering": 22, "tunnelling_percent_of_conductivity": 9}, "ground_state": {"method": "r²SCAN+rVV10", "program": "dft", "energy_above_hull_meV_per_atom": 0, "magnetic_order": "none"}, "notes_on_the_results": {"notes": ["The conductivity would be 33% higher without four-phonon scattering, and 2% lower in the relaxation-time approximation.", "Our own correction for the longest sound waves, which phono3py's mesh samples poorly, gives 4% of the conductivity.", "Tunnelling isn't calculated again for the mean values without four-phonon scattering, with one isotope of each element and in grains, but is held at 0.16 W/(m K).", "By the fitted force constants, the lowest optical mode at Γ is 40 cm⁻¹, moving the atoms mostly along c, with 100% of its kinetic energy on Cs; and the lowest mode of the waves that double the cell, at M, is 27 cm⁻¹, moving the atoms mostly along c, with 64% of its kinetic energy on Cl, 22% on Cs and 15% on Mg. Under 40 cm⁻¹ the fit can be off by tens of cm⁻¹, and can hide a weak instability.", "At 300 K its phonons are strongly damped. Heat then also shifts their frequencies, which is left out, and can change the value by a third or more.", "A separate calculation of its harmonic spectrum, by frozen waves, found no imaginary mode at its own wavevectors."]}, "run_times": {"this_property": ["Drawing of randomly displaced supercells: 1 s on 4 vCPUs (AMD EPYC).", "r²SCAN+rVV10 single point, 32 runs: from 9 s (30 atoms, 2 k-points) to 21 s (50 atoms, 2 k-points) on 4 vCPUs (AMD EPYC), summing to 7.9 min.", "r²SCAN+rVV10 single point, 40 runs: from 6 s (40 atoms, 4 k-points) to 23 s (50 atoms, 2×2×2 k-mesh) on 16 vCPUs, summing to 6.5 min.", "r²SCAN DFPT permittivity and Born charges with their ground state (10 atoms, 4×4×4 k-mesh, further k-points of its own for the field's response): 11 s on 16 vCPUs (AMD EPYC).", "phono3py and FourPhonon, phonon Boltzmann transport with three-phonon scattering and randomly sampled four-phonon processes, after a fit of force constants to given forces (10 atoms, 891 three-phonon q-points): 2.3 min on 16 vCPUs (Intel Xeon).", "Together these used 2.9 vCPU-hours."]}}